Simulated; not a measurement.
{"formula": "PtO2", "space_group": "Pnnm", "property": "core-level binding energy in X-ray photoemission", "of": {"line": "O 1s"}, "method": {"name": "HSE06 without the valence electrons' spin–orbit coupling, with a core electron taken out of one atom in a supercell of 48 atoms, and the valence electrons relaxed (ΔSCF)", "program": "dft", "known_error": "In our tests without moments, this calculation in HSE06 missed 25 measured lines of B to Ti by 0.45 eV on average, mostly on the low side."}, "notes": ["The hole leaves the supercell charged. The DFT code adds 0.19 eV for its periodic images, with the electrons' permittivity of 13.2 to 14.1 that it gives in r²SCAN.", "Counted from the valence band's top, an energy tells as much of that top as of the atom's charge, and a spectrum that is counted from the Fermi level would lie higher.", "The energies are the calculation's own, with no measured line to set their scale. In the supercell, the DFT code's search for a lower state of the electrons was off. Satellites, vibrations and surfaces are left out.", "The remaining notes are on the crystal's structure and ground state.", "The measured crystal that matches it was made under high pressure, and may be only metastable at normal pressure."], "caution": "The crystal's structure or ground state is in some doubt; see the notes after the results.", "values": {"binding_energy_from_the_valence_band_top_eV": 528.28, "counted_from": "the valence band's top"}, "structure": {"cell": {"a": 4.53, "b": 4.51, "c": 3.147}, "sites": [["Pt", "2a", 0, 0, 0], ["O", "4g", 0.2621, 0.3578, 0]], "relaxed_in": "r²SCAN", "starting_structure": "a measured one from the Crystallography Open Database"}, "ground_state": {"method": "r²SCAN", "program": "dft", "energy_above_hull_meV_per_atom": 0, "magnetic_order": "none"}, "notes_on_the_results": {"notes": ["The same calculation in plain r²SCAN gives 529.76 eV. Part of that difference is the core's own, and alike in all of the element's crystals.", "The remaining notes are on the crystal's structure and ground state.", "In our tests on compounds of Rh, Ir, Pd, Pt or Au with oxygen or a halogen, so narrow a gap in r²SCAN was typically 45 to 65% narrower than HSE06's, which may itself be too wide."]}, "run_times": {"this_property": ["HSE06 single point (6 atoms, 128 k-points): 46 s on 16 vCPUs (Intel Xeon).", "r²SCAN DFPT permittivity and Born charges with their ground state (6 atoms, 504 k-points, 2,016-point k-mesh for the field's response in a reduced basis): 1.9 min on 16 vCPUs (Intel Xeon).", "pydefect, image-charge correction: 2 s on 4 vCPUs (AMD EPYC).", "HSE06 ΔSCF core-level binding energy from a ground state and a spin-polarised core-hole run (48 atoms, 16 k-points): 18 min on 16 vCPUs (AMD EPYC).", "r²SCAN single point (6 atoms, 128 k-points): 2 s on 4 vCPUs (Intel Xeon).", "r²SCAN ΔSCF core-level binding energy from a ground state and a spin-polarised core-hole run (48 atoms, 16 k-points): 76 s on 16 vCPUs (Intel Xeon).", "Together these used 5.8 vCPU-hours."]}}